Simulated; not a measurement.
{"material": "GaN with Lu on 8.33% of the cation sites, as a (0001) film at +3% biaxial strain", "series": ["GaN with 4 X on cation sites, in a cell of 48 formula units, as a film at +3% strain: the element X changes", "GaN with 4 Lu on cation sites, in a cell of 48 formula units, as a film: the strain changes", "GaN with n Lu on cation sites, in a cell of 48 formula units, as a film at +3% strain: the number n changes"], "method": "Plane-wave PAW DFT in our DFT code, with static nuclei, in a neutral periodic cell of 48 formula units, Ga44Lu4N48. Structures were searched with the learned potential PET-MAD, which also proposed the steps, and relaxed on r²SCAN+rVV10's forces at the k-point (¼, ¼, ¼). Values in r²SCAN, PBEsol and LDA are each relaxed again in that functional, on its own lattice, and HSE06's are single points on the r²SCAN+rVV10 structures. Energies, gaps and charges are taken on four k-points that include Γ, after a search for lower electronic states, which also tries spin in the main method, and in the others if the gap is narrow. A gap is between the last filled and the first empty level there, a defect's included. The smooth cutoff is centred at 570 eV, or 510 eV in HSE06. The film is a bulk cell with no surfaces, whose plane is held at this strain from the same composition's stress-free wurtzite phase (positive is tensile). Its height is free. The cations are in one fixed quasi-random arrangement. Coordinations are Hoppe's effective ones, with their weighted bond lengths. The dopants' and vacancies' sites aren't searched again in the reversed state, so it can differ in energy. Uniform reversal is a climbing elastic band on which the columns of atoms along c are held in step. The atoms are otherwise free. A barrier is its top over the starting state. That top wasn't tested for a second unstable direction, so a lower way may lie beside it. The polarisation is half the charge that a reversal moves along c, by Berry phases. Those phases, and the images' and the reversed state's energies, are at (¼, ¼, ¼). The steepest slope is the field along c at which the band's own path would run downhill throughout. Nothing is relaxed in a field, so it only estimates the intrinsic coercive field. Real films switch by nuclei and moving walls, at lower fields. The free path holds no atoms, and its barrier depends on the cell's size. It was searched with PET-MAD, on which its way between the saddles rests. The other methods have only the saddle that is highest in the main one.", "known_errors": ["The checks against measurements give mean differences, for r²SCAN+rVV10 unless another method is named. Our marks were set beforehand. A value's is in brackets, and changes between compositions or stresses have to be within 50% of their size, with 80% going the right way.", "The polarisation, against the remanent one of AlScN, AlBN, AlYN, AlGdN, GaScN and ZnMgO films: 7% off on 15 values (mark 10%); the changes are 37% off; 6 of 6 go the right way. This met our marks.", "The steepest slope of a uniform reversal's energy against its polarisation, in stress-free cells, against alloy films' coercive fields: 4.0 times as large on 9 values (mark 50%). This missed our marks. In clamped AlScN it's 6 times. Films switch by nuclei and moving walls.", "That slope's relative changes, against those of coercive fields: the changes are 39% off; 12 of 14 go the right way. This met our marks.", "Barriers have no measured values. Other dopants weren't checked, nor the effects of vacancies.", "VASP's r²SCAN+rVV10 differs by 1% on 6 barriers (of 228 meV per formula unit on average).", "In undoped crystals, on 24 barriers (of 409 meV per formula unit on average), the differences from the RPA are 3% for r²SCAN+rVV10, 4% for r²SCAN, 8% for PBEsol, 4% for LDA and 2% for HSE06.", "The free path is searched twice, the second time harder, and the lower sound one is kept. ", "Our DFT code warns that the Berry phases' mesh is coarse, but 2×2×4 k-points changed 7 polarisations by 0.2% at most.", "Another quasi-random arrangement of the dopants changed 12 uniform barriers by 4% on average, and 19 meV per formula unit at most."], "starting_state": {"r²SCAN+rVV10": {"a_A": 3.318, "c_A": 5.105, "c_over_a": 1.539, "mean_u": 0.3876, "least_and_most_buckling_of_a_column_A": [0.45, 0.61], "volume_per_cation_site_A3": 24.33, "by_element": {"Ga": {"coordination": 4.0, "bond_A": 1.978, "bader_charge_e": 1.64}, "Lu": {"coordination": 4.0, "bond_A": 2.181, "bader_charge_e": 1.98}, "N": {"coordination": 3.9, "bond_A": 1.987, "bader_charge_e": -1.67}}, "mean_stress_in_the_plane_GPa": 10.7}, "gap_eV": {"r²SCAN+rVV10": 1.95, "HSE06": 2.8}}, "uniform_reversal": {"by the layered hexagonal structure": {"motion": "Each buckled layer flattens, and buckles the other way.", "barrier_meV_per_formula_unit": {"r²SCAN+rVV10": 373.6, "r²SCAN": 378.1, "PBEsol": 354.2, "LDA": 368.6, "HSE06": 386.2}, "polarisation_uC_per_cm2": {"r²SCAN+rVV10": 116.8, "r²SCAN": 116.7, "PBEsol": 116.7, "LDA": 118.9}, "steepest_slope_as_a_field_there_and_back_MV_per_cm": {"r²SCAN+rVV10": [30.8, 30.8], "r²SCAN": [31.1, 31.1], "PBEsol": [29.1, 29.1], "LDA": [30.6, 30.6]}, "reversed_state's_energy_meV_per_formula_unit": {"r²SCAN+rVV10": 0.1, "r²SCAN": 0.1, "PBEsol": 0.1, "LDA": 0.1}, "r²SCAN+rVV10": {"anions'_mean_travel_against_the_cations_A": 1.148, "effective_charge_of_an_anion_over_that_travel_e": -3.09, "images": {"charge_switched_uC_per_cm2": [0.0, 6.9, 18.7, 38.2, 62.0, 88.3, 116.8, 145.1, 171.5, 195.4, 214.9, 226.7, 233.6], "energy_meV_per_formula_unit": [0.0, 14.8, 58.9, 144.4, 251.1, 339.2, 374.2, 339.5, 251.5, 144.4, 58.8, 14.8, 0.1], "largest_force_left_eV_per_A": 0.03}}, "top": {"r²SCAN+rVV10": {"a_A": 3.318, "c_A": 4.772, "c_over_a": 1.438, "mean_u": 0.5, "least_and_most_buckling_of_a_column_A": [-0.01, 0.0], "volume_per_cation_site_A3": 22.74, "by_element": {"Ga": {"coordination": 3.4, "bond_A": 1.92, "bader_charge_e": 1.69}, "Lu": {"coordination": 4.5, "bond_A": 2.168, "bader_charge_e": 1.96}, "N": {"coordination": 3.3, "bond_A": 1.93, "bader_charge_e": -1.72}}, "mean_stress_in_the_plane_GPa": -4.3}, "gap_eV": {"r²SCAN+rVV10": 1.86, "HSE06": 2.69}}}}, "lowest_free_path_found": {"search": "PET-MAD relaxed 10 paths, towards 1 reversed state. The one that was kept, by its r²SCAN+rVV10 top, began as the route by the layered hexagonal structure, taken by single columns. It has 21 high summits in PET-MAD, of which r²SCAN+rVV10 refined 1.", "barrier_meV_per_formula_unit": {"r²SCAN+rVV10": 91.9, "r²SCAN": 87.6, "PBEsol": 86.3, "LDA": 91.8, "HSE06": 85.9}, "r²SCAN+rVV10": {"barrier_eV_per_cell": 4.41, "barrier_over_the_lowest_uniform_one": 0.25, "columns_at_the_top": {"under a fifth of the way": 16, "on their way": 1, "over four fifths of the way": 7}}, "top": {"r²SCAN+rVV10": {"a_A": 3.318, "c_A": 5.152, "c_over_a": 1.553, "mean_u": 0.4595, "least_and_most_buckling_of_a_column_A": [-0.63, 0.63], "volume_per_cation_site_A3": 24.56, "by_element": {"Ga": {"coordination": 3.9, "bond_A": 1.97, "bader_charge_e": 1.65}, "Lu": {"coordination": 4.1, "bond_A": 2.189, "bader_charge_e": 1.99}, "N": {"coordination": 3.9, "bond_A": 1.979, "bader_charge_e": -1.68}}, "mean_stress_in_the_plane_GPa": 8.6}, "gap_eV": {"r²SCAN+rVV10": 1.81, "HSE06": 2.66}}}, "changes": {"from": "GaN with Lu on 8.33% of the cation sites, as a (0001) film at 0% biaxial strain", "the barrier to uniform reversal by the layered hexagonal structure, in meV per formula unit": {"r²SCAN+rVV10": -141.4, "r²SCAN": -129.5, "PBEsol": -135.1, "LDA": -145.7, "HSE06": -130.5, "methods_agree_on_the_sign": "yes"}, "the barrier on the lowest free path found, in meV per formula unit": {"r²SCAN+rVV10": -15.7, "r²SCAN": -13.8, "PBEsol": -14.7, "LDA": -16.4, "HSE06": -12.4, "methods_agree_on_the_sign": "yes"}, "the polarisation that reverses by the layered hexagonal structure, in μC/cm²": {"r²SCAN+rVV10": -11.9, "r²SCAN": -11.5, "PBEsol": -11.8, "LDA": -12.3, "methods_agree_on_the_sign": "yes"}}, "r²SCAN+rVV10_structure_at_the_top_by_the_layered_hexagonal_structure": {"cell_A": [[9.953, 0.0, 0.0], [0.0, 11.493, 0.0], [0.0, 0.0, 9.544]], "fractional_positions": {"Ga": "0.0011 0.0014 0.9718; 0.1666 0.2511 0.9713; 0.0020 0.1672 0.2181; 0.1636 0.4172 0.2188; 0.9932 0.0012 0.4718; 0.1598 0.2513 0.4721; 0.9997 0.1678 0.7260; 0.1621 0.4172 0.7226; 0.0001 0.4997 0.9725; 0.1657 0.7504 0.9698; 0.0033 0.6665 0.2176; 0.1636 0.9157 0.2192; 0.9915 0.4993 0.4707; 0.1580 0.7512 0.4732; 0.9991 0.6652 0.7261; 0.1618 0.9163 0.7240; 0.3318 0.9996 0.9715; 0.4998 0.2455 0.9719; 0.3303 0.1687 0.2198; 0.4996 0.4098 0.2206; 0.5057 0.2476 0.4735; 0.3302 0.1631 0.7247; 0.3318 0.5015 0.9711; 0.4985 0.7516 0.9697; 0.3294 0.6710 0.2186; 0.4982 0.9216 0.2185; 0.5047 0.7527 0.4742; 0.3298 0.6728 0.7230; 0.5026 0.9166 0.7250; 0.6676 0.9991 0.9727; 0.8337 0.2485 0.9725; 0.6676 0.1653 0.2184; 0.8355 0.4100 0.2169; 0.6739 0.9993 0.4713; 0.8333 0.2486 0.4718; 0.6707 0.1598 0.7259; 0.8384 0.4156 0.7274; 0.6694 0.4989 0.9728; 0.8362 0.7517 0.9727; 0.8377 0.9213 0.2172; 0.6736 0.4979 0.4729; 0.8363 0.7516 0.4716; 0.6719 0.6712 0.7249; 0.8364 0.9169 0.7269", "Lu": "0.3318 0.9999 0.4721; 0.5039 0.4140 0.7268; 0.3297 0.5035 0.4675; 0.6670 0.6665 0.2206", "N": "0.0020 0.0041 0.2139; 0.1654 0.2511 0.2159; 0.9984 0.1645 0.4771; 0.1469 0.4120 0.4644; 0.9998 0.0019 0.7297; 0.1668 0.2514 0.7275; 0.0000 0.1681 0.9670; 0.1678 0.4175 0.9777; 0.9971 0.5010 0.2138; 0.1649 0.7498 0.2150; 0.9979 0.6626 0.4765; 0.1465 0.9116 0.4678; 0.0003 0.4994 0.7295; 0.1628 0.7523 0.7280; 0.9993 0.6664 0.9672; 0.1670 0.9168 0.9754; 0.3305 0.0023 0.2239; 0.4985 0.2456 0.2165; 0.3316 0.1842 0.4727; 0.5151 0.4109 0.4769; 0.3300 0.9961 0.7199; 0.5018 0.2301 0.7282; 0.3313 0.1651 0.9717; 0.4982 0.4155 0.9694; 0.3350 0.5012 0.2230; 0.4856 0.7599 0.2159; 0.3318 0.6876 0.4732; 0.5181 0.9133 0.4772; 0.3196 0.5078 0.7169; 0.5018 0.7492 0.7279; 0.3328 0.6667 0.9692; 0.4986 0.9186 0.9663; 0.6673 0.9987 0.2139; 0.8360 0.2456 0.2243; 0.6690 0.1632 0.4668; 0.8330 0.4135 0.4713; 0.6708 0.9964 0.7303; 0.8318 0.2495 0.7200; 0.6686 0.1661 0.9775; 0.8350 0.4137 0.9729; 0.6670 0.4827 0.2145; 0.8496 0.7589 0.2252; 0.6686 0.6644 0.4703; 0.8340 0.9166 0.4715; 0.6845 0.5091 0.7306; 0.8364 0.7529 0.7191; 0.6682 0.6684 0.9747; 0.8350 0.9167 0.9726"}}, "run_times": ["one route's r²SCAN+rVV10 relaxations and elastic bands in our DFT code, with starts and steps from PET-MAD (96 atoms): 554 s on 8 vCPUs (Intel Xeon).", "a search for paths with PET-MAD, and its r²SCAN+rVV10 saddles in our DFT code, 2 runs (96 atoms): 3,049 to 3,504 s each on 16 vCPUs (Intel Xeon).", "r²SCAN+rVV10 single points in our DFT code, with a search for lower electronic states and Bader charges (96 atoms): 741 s on 8 vCPUs (Intel Xeon).", "the phases, bands and saddle relaxed again in r²SCAN, in our DFT code, with steps from PET-MAD (96 atoms): 975 s on 8 vCPUs (Intel Xeon).", "r²SCAN single points in our DFT code, with a search for lower electronic states (96 atoms): 102 s on 8 vCPUs (AMD EPYC).", "the phases, bands and saddle relaxed again in PBEsol, in our DFT code, with steps from PET-MAD (96 atoms): 351 s on 8 vCPUs (Intel Xeon).", "PBEsol single points in our DFT code, with a search for lower electronic states (96 atoms): 113 s on 8 vCPUs (Intel Xeon).", "the phases, bands and saddle relaxed again in LDA, in our DFT code, with steps from PET-MAD (96 atoms): 337 s on 8 vCPUs (Intel Xeon).", "LDA single points in our DFT code, with a search for lower electronic states (96 atoms): 86 s on 8 vCPUs (AMD EPYC).", "HSE06 single points in our DFT code, with a search for lower electronic states (96 atoms): 1,095 s on 16 vCPUs (Intel Xeon).", "r²SCAN+rVV10 single points in our DFT code, with a search for lower electronic states and Berry phases (96 atoms): 228 s on 8 vCPUs (AMD EPYC).", "r²SCAN single points in our DFT code, with a search for lower electronic states and Berry phases (96 atoms): 217 s on 8 vCPUs (Intel Xeon).", "PBEsol single points in our DFT code, with a search for lower electronic states and Berry phases (96 atoms): 219 s on 8 vCPUs (Intel Xeon).", "LDA single points in our DFT code, with a search for lower electronic states and Berry phases (96 atoms): 140 s on 8 vCPUs (Intel Xeon)."]}